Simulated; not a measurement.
{"formula": "La2Ir2Sn", "space_group": "Immm", "property": "band gap", "method": {"name": "HSE06, without phonons or spin–orbit coupling", "program": "dft", "known_error": "In our tests HSE06 closed several narrow gaps, of up to 0.3 eV, and an optical one of 0.75 eV. A zero can also be false where the real crystal has a lower symmetry."}, "values": {"band_gap_eV": 0.0, "band_gap_with_spin_orbit_eV": null}, "structure": {"cell": {"a": 4.47, "b": 5.961, "c": 8.933}, "sites": [["La", "4i", 0, 0, 0.2925], ["Ir", "4g", 0, 0.2835, 0], ["Sn", "2b", 0, 0.5, 0.5]], "relaxed_in": "r²SCAN", "starting_structure": "a guess, made by putting other elements into a known structure and scaling its cell"}, "ground_state": {"method": "r²SCAN", "program": "dft", "energy_above_hull_meV_per_atom": 58, "band_gap_eV": 0.0, "band_gap_with_spin_orbit_eV": 0.0, "magnetic_order": "none"}, "notes_on_the_results": {"notes": ["HSE06 with spin–orbit coupling wasn't run, since so plain a metal would have no gap with it either.", "The remaining notes are on the crystal's structure and ground state.", "The crystal lies 58 meV per atom above another structure of this formula, one from OQMD in space group C2/c."]}, "run_times": {"this_property": ["HSE06 single point with band energies (5 atoms, 135 k-points, bands at 14 k-points): 20 s on 16 vCPUs (AMD EPYC)."]}}